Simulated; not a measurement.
{"formula": "Ce(HCO2)3", "space_group": "R3m", "property": "lattice thermal conductivity", "of": {"temperature_K": 600}, "method": {"name": "the phonons' Boltzmann equation with three-phonon, four-phonon and isotope scattering but none by spins, and wave-like tunnelling between branches, on forces from r²SCAN+U", "program": "The DFT code, phono3py 4.13 and FourPhonon 1.3, with our own scripts for the force constants", "known_error": "In our tests near 300 K, some in PBEsol, crystals that were too anharmonic for this method or had imaginary modes came out at 0.3 to 4 times the measured value."}, "notes": ["An element's sites are numbered in the order in which the structure lists them.", "Wavevectors q are in the reciprocal axes of the conventional cell. After ≡ comes the shortest equivalent one.", "The remaining notes are on the crystal's structure and ground state.", "In our tests on UO₂, CeO₂ and CeF₃, the gap in r²SCAN+U was about 1 to 3 eV too narrow (against the measured gaps in Chen and Kaltsoyannis, J. Phys. Chem. C 126, 11426, 2022; Lukens et al., Chemical Science, 2023; and Itoh et al., Journal of Luminescence, 2009).", "r²SCAN+U can choose the wrong magnetic order, or give one to a crystal that really has none."], "caution": "Some of these results are doubtful; see the notes after them.", "values": {"conductivity_W_per_m_K": null}, "structure": {"cell": {"a": 10.676, "c": 4.128}, "sites": [["Ce", "3a", 0, 0, 0], ["H", "9b", 0.1617, 0.8383, 0.461], ["C", "9b", 0.1804, 0.8196, 0.2085], ["O", "9b", 0.1345, 0.8655, 0.9859], ["O", "9b", 0.2482, 0.7518, 0.1637]], "relaxed_in": "r²SCAN+U (U = 1 eV on Ce)", "starting_structure": "a measured one from the Crystallography Open Database"}, "ground_state": {"method": "r²SCAN+U", "program": "dft", "energy_above_hull_meV_per_atom": 121, "magnetic_order": "ferromagnetic", "kind_of_order_is_decided_in_this_method": false}, "notes_on_the_results": {"notes": ["The conductivity isn't settled, since the calculation gives its phonons a mean width of 73.0% of their frequencies, counting none as over 100%, which is too wide for the method, whose limit is 8%. That width may be the method's error, since the crystal has stiff bonds, with phonons up to 3027 cm⁻¹, and where such bonds swing, as in a molecular ion, this method can overstate four-phonon scattering. Without four-phonon scattering, whose calculated rates are unsure once they are so high, the mean width would be 3.6%. The fitted force constants give no imaginary phonon.", "The solution itself came to 1.51 W/(m K), as a mean over directions. That and the figures below may be far off, and count as no values. In our tests, crystals that were too anharmonic mostly came out at 0.4 to 0.9 times their measured conductivities, but CuI at 4 times. The force constants were fitted to the forces in 106 randomly displaced supercells, with Born charges found by perturbation theory with PBEsol+U, on the crystal as relaxed in that, with a U of 4 eV on Ce.", "By direction, the solution came to 1.08 W/(m K) in the plane of a and b, and 2.37 along c.", "The forces are those of the ferromagnetic state that was calculated, at 0 K. Its spins or orbitals then have less symmetry than the crystal, so the fit averages the force constants over their domains, and misses the harmonic forces by 0.3%. Heat that the spins carry is left out, and so is their scattering of phonons. That scattering would lower the lattice's part, above all where the spins are disordered. In our test at 300 K, MnF₂, MnO and MnTe, and NiO and Fe₂O₃ with a U, came out at 0.7 to 1.4 times their measured conductivities, but Cr₂O₃ at 3.4 times.", "The heat capacity is 2.87 MJ/(m³ K). In displacements as large as classical thermal motion's, the cubic forces are 20% of the harmonic ones. The strongest bonds set that figure, which says little of a loosely held atom. Over all the modes, most of which carry little heat, the phonons' widths are on average 73.0% of their frequencies, and would be 3.6% without four-phonon scattering. Four-phonon collisions make 69% of the scattering of those that carry the heat.", "Half of the heat is carried by phonons below 43 cm⁻¹, and nine tenths below 115, in a spectrum that reaches 3027 and whose widest gap runs from 1688 to 3025. Half is carried by free paths of over 4.2 nm, in modes that hold 0.23% of the heat capacity. Half is carried by phonons that are faster than 3.0 km/s, and half by those that live longer than 1.1 ps. These medians follow whichever modes still carry the heat, so more scattering can raise them. Those figures are of the mean over directions. In the worst one, half of the heat is carried by modes that hold 0.13% of the heat capacity, and the carriers' velocities have a median component that way of 2.2 km/s, and their lifetimes a median of 1.2 ps. In the best, those are 0.15%, 2.6 km/s and 1.1 ps.", "By frequency, in steps of 50 cm⁻¹ from zero, the shares of the heat are 57, 32, 4, 1, 1 and 1%, with 5% above 300. By branch, counted from the lowest at each wavevector, the first 6 carry 27, 31, 31, 3, 0 and 0%, and the other 33 together 7%.", "These are the 8 modes with the largest shares of the heat on this mesh of 825 wavevectors, each with its number of equivalent wavevectors, its frequency, speed and lifetime, and their joint share: branch 3 at q = (0, 0, 1/11), ×2, 43 cm⁻¹, 5.7 km/s, 3.6 ps, 8.6%; branch 1 at q = (1/5, 0, 0), ×6, 20 cm⁻¹, 2.9 km/s, 4.4 ps, 7.5%; branch 2 at q = (1/5, 0, 0), ×6, 21 cm⁻¹, 3.0 km/s, 3.7 ps, 6.5%; branch 3 at q = (0, 1/5, 1/11), ×6, 59 cm⁻¹, 5.2 km/s, 1.2 ps, 5.6%; branch 3 at q = (1/5, 0, 1/11), ×6, 56 cm⁻¹, 4.9 km/s, 1.1 ps, 4.9%; branch 3 at q = (1/5, 0, 0), ×6, 42 cm⁻¹, 5.5 km/s, 0.82 ps, 4.8%; branch 2 at q = (0, 1/5, 1/11), ×6, 33 cm⁻¹, 3.2 km/s, 1.6 ps, 2.9%; branch 2 at q = (1/5, 0, 1/11), ×6, 33 cm⁻¹, 3.2 km/s, 1.6 ps, 2.9%. The modes nearest Γ also stand for the longer waves that the mesh misses, so their shares, and those of the lowest frequencies, depend on the mesh. The four-phonon rates are sampled at random, so the lifetime and share of a mode that is scattered mostly that way can be far off.", "It would be 65% higher without four-phonon scattering, the same with one isotope of each element, and the same by relaxation times. Tunnelling between modes gives 87% of it, or 1.3 W/(m K), which is left out of the shares of the heat above. Our own correction for the longest sound waves, which phono3py's mesh samples poorly, gives 3% of the conductivity. In grains of 100 nm, whose walls scatter every phonon, it is 1.50 W/(m K), or 99% as much. That includes 1.3 W/(m K) of tunnelling, which was calculated again with the walls' scattering added to the modes' widths. Of the heat in those grains, tunnelling aside, half is carried below 46 cm⁻¹ and nine tenths below 120, and the lowest three branches carry 88%. With tunnelling, the conductivity within such a grain is 1.07 W/(m K) along a, 1.07 along b and 2.35 along c. Tunnelling isn't calculated again for the mean values without four-phonon scattering and with one isotope of each element, but is held at 1.3 W/(m K).", "By the fitted force constants, the lowest optical mode at Γ is 120 cm⁻¹, moving the atoms mostly perpendicular to c, with 60% of its kinetic energy on O (56% on O1), 22% on C and 15% on Ce; and the lowest mode of the waves that double the cell, at q = (0, 1/2, 1) ≡ (1/2, 1/2, 0), is 60 cm⁻¹, with 70% of its kinetic energy on Ce and 24% on O (13% on O2 and 10% on O1). A mode can be low because its atoms are heavy, so these shares needn't show which atom is held most loosely.", "At 600 K its phonons are strongly damped. Heat then also shifts their frequencies, which is left out, and can change the value by a third or more. The widths and the four-phonon share may be too high, and the conductivity too low, since the crystal has stiff bonds, with phonons up to 3027 cm⁻¹, and where such bonds swing, as in a molecular ion, this method can overstate four-phonon scattering. Hydrogen's zero-point motion is large, and its effect on the force constants is left out. In our test, r²SCAN gave LiH 1.5 times its measured conductivity, and NaH 3 times a pressed pellet's.", "A separate calculation of its harmonic spectrum, by frozen waves, found no imaginary mode at its own wavevectors.", "The remaining notes are on the crystal's structure and ground state.", "The magnetic order is undecided, since the lowest states are too close to rank with confidence.", "The gap depends on the order: in r²SCAN+U and on the same k-points, another state, with opposed spins and no net moment, has a gap that is 0.07 eV wider."]}, "run_times": {"this_property": ["Drawing of randomly displaced supercells: 1 s on 4 vCPUs (Intel Xeon).", "r²SCAN+U single point, 112 runs (spin-polarised): from 33 s (39 atoms, 12 k-points) to 9.6 min (65 atoms, 12 k-points) on 16 vCPUs, summing to 5.9 h.", "r²SCAN+U single point, with its SCF unconverged (65 atoms, 2×2×2 k-mesh, spin-polarised): 2.2 min on 16 vCPUs (AMD EPYC).", "PBEsol+U single point, 4 runs (13 atoms, spin-polarised): from 5 s (54 k-points, light settings) to 42 s (112 k-points) on 4 vCPUs, summing to 64 s.", "PBEsol+U single point (13 atoms, 112 k-points, spin-polarised): 32 s on 16 vCPUs (Intel Xeon).", "PBEsol+U search for the lowest filling of the orbitals, 2 runs (13 atoms, 20 k-points, spin-polarised, light settings): 4 to 32 s each on 4 vCPUs (AMD EPYC).", "PBEsol+U relaxation, 2 runs (13 atoms, spin-polarised): 27 s (320 k-points, 2 steps) and 70 s (112 k-points, 14 steps) on 16 vCPUs.", "PBEsol+U single point with band energies (13 atoms, 320 k-points, bands at 80 k-points, spin-polarised): 23 s on 16 vCPUs (Intel Xeon).", "PBEsol+U single point with band energies (13 atoms, 320 k-points, bands at 10 k-points, spin-polarised): 25 s on 4 vCPUs (AMD EPYC).", "PBEsol+U DFPT permittivity and Born charges with their ground state (13 atoms, 112 k-points, spin-polarised): 1.9 min on 16 vCPUs (Intel Xeon).", "phono3py and FourPhonon, phonon Boltzmann transport with three-phonon scattering and randomly sampled four-phonon processes, after a fit of force constants to given forces (13 atoms, 825 three-phonon q-points): 3.6 min on 16 vCPUs (AMD EPYC).", "Together these used 98 vCPU-hours."]}}